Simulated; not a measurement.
{"formula": "ScAuPb", "space_group": "F-43m", "property": "spin–orbit splittings at the band edges", "method": {"name": "r²SCAN with spin–orbit coupling", "program": "dft", "known_error": "In our tests on 11 semiconductors with no atom heavier than tellurium, r²SCAN's split-off energies were typically 5% under the measured ones (in Carrier and Wei, arXiv:cond-mat/0403409), while its gaps are usually too narrow, and its spin splittings have had only one test against measurement (Sakano et al., arXiv:1205.3005)."}, "notes": ["The bands, and so the gap, were made self-consistent with spin–orbit coupling, with no atom moved.", "The remaining notes are on the crystal's structure and ground state.", "Without spin–orbit coupling, the gap in r²SCAN of a compound of Pb, Bi or Po can be far wider than the real one, as it is in PbTe and Bi₂Te₃.", "With spin–orbit coupling a gap in r²SCAN is usually too narrow, so it needn't be nearer the real one than the gap without."], "structure": {"cell": {"a": 6.577}, "sites": [["Sc", "4a", 0, 0, 0], ["Au", "4c", 0.25, 0.25, 0.25], ["Pb", "4b", 0.5, 0.5, 0.5]], "relaxed_in": "r²SCAN", "starting_structure": "a calculated one, made by putting other elements into a structure from the Materials Project or the Crystallography Open Database and relaxing it with the learned potential PET-OMat"}, "values": {"r²SCAN_gap_without_the_coupling_eV": 0.15, "r²SCAN_gap_with_the_coupling_eV": 0.0}, "ground_state": {"method": "r²SCAN", "program": "dft", "energy_above_hull_meV_per_atom": 0, "magnetic_order": "none"}, "notes_on_the_results": {"notes": ["With the coupling any gap is under 0.05 eV in this functional, so there are no band edges to tell of.", "HSE06 with the coupling keeps a gap, of 0.07 eV.", "The remaining notes are on the crystal's structure and ground state.", "Spin–orbit coupling takes the ground state's density of states at the Fermi level from 0.00 to 0.03 per eV per atom."]}, "run_times": {"this_property": ["r²SCAN+SOC single point with band energies (3 atoms, 6×6×6 k-mesh, with a search for the band edges over many further k-points): 15 s on 4 vCPUs (Intel Xeon)."]}}